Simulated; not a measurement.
{"formula": "ZnNi2WO6", "space_group": "R3", "property": "Bader charges", "method": {"name": "r²SCAN+U (U = 2.4 eV on Ni and 3 eV on W), with Bader's analysis of the density", "program": "our DFT code", "known_error": "In our tests on over 100 crystals, our DFT code's and VASP's mean charges of an element differed by 0.01 e in the median, and by about 0.3 e at most, in perchlorates, where our DFT code's match a calculation with all the electrons."}, "notes": ["Sites are numbered by element in the order of the structure's list, and are given only where an element's atoms differ by 0.05 e or more.", "A Bader charge is not an oxidation state: in a salt it's usually smaller, and in an alloy it also counts how the atoms share the space.", "Our own script averages the atoms' charges, and gives any maximum of the density on a bond between two like atoms of a non-metal or metalloid to those atoms.", "The values leave out spin–orbit coupling.", "The remaining notes are on the crystal's structure and ground state.", "In our tests on oxides of divalent Mn or Ni, the gap in r²SCAN with a U was mostly too narrow, by up to 1.8 eV.", "r²SCAN+U can choose the wrong magnetic order, or give one to a crystal that really has none."], "values": {"mean_charges_e": {"Zn": 1.39, "Ni": 1.35, "W": 3.18, "O": -1.21}, "charges_of_unlike_sites_e": {"O1": -1.17, "O2": -1.25}, "mean_basin_volumes_Å3": {"Zn": 9.5, "Ni": 8.8, "W": 8.7, "O": 11.6}}, "structure": {"cell": {"a": 5.122, "c": 13.944}, "sites": [["Zn", "3a", 0, 0, 0], ["Ni", "3a", 0, 0, 0.2232], ["Ni", "3a", 0, 0, 0.724], ["W", "3a", 0, 0, 0.522], ["O", "9b", 0.0216, 0.6843, 0.1286], ["O", "9b", 0.0441, 0.3734, 0.2879]], "relaxed_in": "r²SCAN+U (U = 2.4 eV on Ni and 3 eV on W)", "starting_structure": "a calculated one, made by putting other elements into a structure from the Materials Project or the Crystallography Open Database and relaxing it with the learned potential PET-OMat"}, "ground_state": {"method": "r²SCAN+U", "program": "our DFT code", "energy_above_hull_meV_per_atom": 50, "magnetic_order": "antiferromagnetic"}, "run_times": {"this_property": ["Our DFT code, r²SCAN+U single point with Bader charges (20 atoms, 256 k-points, spin-polarised): 42 s on 16 vCPUs (AMD EPYC)."]}}